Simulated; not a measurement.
{"formula": "CaNb2O4", "space_group": "Pbcm", "property": "point defect", "of": {"defect": "Ca vacancy"}, "method": {"name": "r²SCAN supercell at one k-point, searched from several starting structures in PBEsol, corrected for its size, and set against HSE06's band edges, with the energies of the states that are stable or nearly so from a larger supercell of 224 atoms", "program": "VASP 6.6.1, with our DFT code for the band edges and the permittivity, and pydefect 0.10.1 for the correction", "known_error": "This sort of defect wasn't checked systematically, but donors' levels deeper than 0.1 eV were 0.4 eV from measured ones on average, and anion vacancies' 0.6 eV; formation energies were 0.5 eV off for Schottky and Frenkel pairs, nearly all in halides, and a like calculation of neutral oxygen vacancies was 0.8 eV off; those tests had no larger supercell."}, "notes": ["Charges from +2 to −2 were calculated, in a supercell of 112 atoms whose images lie 11.7 Å apart. There, at one mean-value k-point, away from Γ, VASP relaxed eleven defect structures with PBEsol, and then, with r²SCAN, the best at each charge that the defect held. A relaxation stops, often at its first step in the second functional, once it is predicted to gain under 4 meV more in the first or 8 meV in the second, and that gain is counted. One that runs out of steps may have up to 50 meV left. The size correction (after Kumagai and Oba) uses a static permittivity of 7.8 to 14.0 by axis.", "Two or more of the vacancy's holes can bond the anions around it in many ways, and the search began from few of those. In our tests on cations' vacancies a wider one lowered some states by over 1 eV, and changed the stable charges of 25 of 38, mostly by adding a positive one low in the gap. So at the charges that hold that many holes the energy may be too high, and a stable charge or a level may be missing or wrong. Whether a charge more positive than −1 is stable isn't known, since that turns on an energy that this method can't give.", "The remaining notes are on the crystal's structure and ground state.", "The gap in r²SCAN is typically 20 to 30% too narrow, by our tests."], "caution": "Some of these results are doubtful; see the notes after them.", "structure": {"cell": {"a": 5.058, "b": 11.898, "c": 5.844}, "sites": [["Ca", "4d", 0.1915, 0.0037, 0.25], ["Nb", "4c", 0.3439, 0.25, 0], ["Nb", "4d", 0.1597, 0.7464, 0.25], ["O", "4d", 0.4861, 0.8565, 0.25], ["O", "4d", 0.4941, 0.6402, 0.25], ["O", "8e", 0.0074, 0.1379, 0.5043]], "relaxed_in": "r²SCAN", "starting_structure": "a measured one from the Crystallography Open Database"}, "values": {"host_band_gap_eV": 2.08, "stable_charges": [-1, -2], "further_charges_may_be_stable": true, "transition_levels": [{"charges": "-1/-2", "above_valence_band_eV": null, "below_conduction_band_eV": null}], "formation_energy_with_fermi_level_at_valence_band_top_eV": {"-1": null, "-2": 1.6}, "formation_energy_with_fermi_level_in_mid_gap_eV": -0.49, "growth_for_these_energies": {"favours_the_defect": "most", "chemical_potentials_from_elements_at_0_K_eV": {"Ca": -3.61}, "in_equilibrium_with": ["solid CaNb₄O₈ from the Materials Project"]}, "opposite_growth": {"chemical_potentials_from_elements_at_0_K_eV": {"Ca": -1.75}, "in_equilibrium_with": ["elemental Nb", "solid CaO from the Materials Project"], "adds_to_formation_energy_eV": 1.85}}, "ground_state": {"method": "r²SCAN", "program": "our DFT code", "energy_above_hull_meV_per_atom": 0, "magnetic_order": "none"}, "notes_on_the_results": {"notes": ["Aligned by the mean electrostatic potential, HSE06's valence-band top lies 0.28 eV below r²SCAN's, and its conduction-band bottom 0.32 eV above r²SCAN's, whose gap is 1.49 eV with the supercell's settings. Unless it is said below, a deep level stays put while those edges move, so its depth changes by that edge's shift.", "With r²SCAN, VASP also relaxed the states that are stable or nearly so in a larger supercell, of 224 atoms whose images lie 15.5 Å apart, and corrected them likewise. That changed their energies by +0.07 eV at −2. The results include those changes, while the structures and any other state's energy are the first cell's. Counting from the valence-band top, the first cell alone gave (0/−1) not settled; (−1/−2) not settled.", "The level (−1/−2) isn't settled: at a charge of −1, its hole might trap itself in so polar a crystal, and no distortion that would trap it was calculated. It isn't known whether the defect can turn positive.", "At a charge of −2, its 6 nearest O (at first 2.27 to 2.43 Å away) move about 0.05 Å outwards.", "These further numbers aren't settled. With a calculated band mass of 0.66 free-electron masses, a hydrogen-like model would bind the hole at a charge of −1 by roughly 0.28 eV, though it doesn't hold for so tight an orbit.", "These numbers aren't settled, and are only for information. With the Fermi level at the valence-band top, the formation energy came out at 1.28 eV or less at a charge of 0 and 1.35 eV or less at −1. A bound isn't a run's energy, but that of the next charge with a weakly bound carrier added.", "O₂ is taken as no richer than at 1000 K and 1 bar, and all else is at 0 K. With the Fermi level less than 1.29 eV below the conduction-band bottom its energy is below zero, so it would form until it had pushed the Fermi level back."]}, "run_times": {"this_property": ["Our DFT code, r²SCAN single point (28 atoms, 24 k-points): 13 s on 4 vCPUs (AMD EPYC).", "Our DFT code, HSE06 single point with band energies (28 atoms, 24 k-points, bands at 6 k-points): 2.9 min on 16 vCPUs (AMD EPYC).", "Our DFT code, r²SCAN single point with band energies (28 atoms, 64 k-points, bands at 4 k-points): 30 s on 4 vCPUs (AMD EPYC).", "Our DFT code, r²SCAN DFPT Γ-point phonons, permittivity and Born charges with their ground state (28 atoms, 48 k-points, further k-points of its own for the field's response): 2.2 min on 16 vCPUs (AMD EPYC).", "pydefect, finite-size charge corrections, 10 runs: 2 to 4 s each on 4 vCPUs (AMD EPYC), summing to 25 s.", "Its runs, timed or not, include those on the perfect crystal, and any on an element, but not those behind its hull of competing phases."]}}